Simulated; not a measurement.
{"formula": "Mn2Fe2NiIrAl2", "space_group": "P-4m2", "property": "Bader charges", "method": {"name": "r²SCAN, with Bader's analysis of the density", "program": "our DFT code", "known_error": "In our tests on over 100 crystals, our DFT code's and VASP's mean charges of an element differed by 0.01 e in the median, and by about 0.3 e at most, in perchlorates, where our DFT code's match a calculation with all the electrons."}, "notes": ["Sites are numbered by element in the order of the structure's list, and are given only where an element's atoms differ by 0.05 e or more.", "A Bader charge is not an oxidation state: in a salt it's usually smaller, and in an alloy it also counts how the atoms share the space.", "Our own script averages the atoms' charges, and gives any maximum of the density on a bond between two like atoms of a non-metal or metalloid to those atoms.", "Electrons between the atoms, as in an electride, count as an atom's unless the density has a maximum there.", "The values leave out spin–orbit coupling.", "The remaining notes are on the crystal's structure and ground state.", "r²SCAN puts the magnetic metals Cr, Fe and Co too low in energy beside many of their compounds, so one that has been made can seem unstable, most of all where that element is among its competing phases.", "r²SCAN can give a metal moments that are too large, or that the real one lacks, and can choose the wrong order."], "caution": "The crystal's structure or ground state is in some doubt; see the notes after the results.", "structure": {"cell": {"a": 4.066, "c": 6.069}, "sites": [["Mn", "2g", 0, 0.5, 0.2336], ["Fe", "1a", 0, 0, 0], ["Fe", "1c", 0.5, 0.5, 0.5], ["Ni", "1b", 0.5, 0.5, 0], ["Ir", "1d", 0, 0, 0.5], ["Al", "2g", 0, 0.5, 0.7671]], "relaxed_in": "r²SCAN", "starting_structure": "a calculated one from the Open Quantum Materials Database"}, "values": {"mean_charges_e": {"Mn": 0.54, "Fe": -0.49, "Ni": -1.35, "Ir": -2.42, "Al": 1.84}, "charges_of_unlike_sites_e": {"Fe1": -0.89, "Fe2": -0.09}, "mean_basin_volumes_Å3": {"Mn": 10.7, "Fe": 13.8, "Ni": 15.8, "Ir": 23.8, "Al": 5.9}}, "ground_state": {"method": "r²SCAN", "program": "our DFT code", "energy_above_hull_meV_per_atom": 95, "magnetic_order": "antiferromagnetic"}, "notes_on_the_results": {"notes": ["The remaining notes are on the crystal's structure and ground state.", "In its magnetic order, a distortion strains the crystal by up to 0.4% and shifts atoms by up to 0.03 Å, which is averaged out in the structure that is given."]}, "run_times": {"this_property": ["Our DFT code, r²SCAN single point with Bader charges (16 atoms, 432 k-points, spin-polarised): 73 s on 16 vCPUs (AMD EPYC)."]}}